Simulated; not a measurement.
{"formula": "TlGaGeF6", "space_group": "C2", "property": "orbital make-up of the electronic states", "method": {"name": "r²SCAN, with Löwdin's projections of the states", "program": "our DFT code", "known_error": "In our tests on 61 crystals, our DFT code and VASP agreed within 0.05 eV on a centre and 1 point on a share nine times in ten, but another choice of orbitals often changes a share by 10 to 60% of itself, and typically moves a centre by 0.1 eV, or by 0.3 for an early metal's d and 0.7 for a metal's p."}, "notes": ["Our DFT code projects the states on free atoms' orbitals, made orthogonal by Löwdin's method, and our own script averages over energy, so counts and shares are approximate.", "A shell's centre is the mean energy of the middle 80% of its filled states, over all its element's atoms, and its marks are the means around their 10% and 90% points. Its count includes its share of the bonds, so a formally empty shell has one too.", "What a shell has below the lowest energy that is counted, as in the 2s bands of N, O and F, is left out, so its count can be short.", "Energies are from the valence-band top, and states are counted down to −12 eV, or −17 for Tl 6s, Ga 4s and Ge 4s. A shell may have gaps between its marks, so its centre is a mean and needn't be a level. Weight in a distant band can pull a mark far out, and the centre too.", "The shares of the highest filled and the lowest empty state are means over any states that are degenerate with them. Those within 0.3 eV can differ, since a flatter band nearby can outweigh that state.", "The rest of the states lies in shells that aren't named, such as most elements' outer s, or in no orbital, as between the atoms.", "These states are calculated without spin–orbit coupling, which would split Tl 6p.", "The remaining notes are on the crystal's structure and ground state.", "Without spin–orbit coupling, the gap in r²SCAN of a halide of Tl or Pb is typically about 10% too narrow.", "With spin–orbit coupling a gap in r²SCAN is usually too narrow, so it needn't be nearer the real one than the gap without."], "values": {"filled_shells": {"Tl 6s": {"electrons_per_atom": 1.9, "centre_eV": -2.01, "lower_mark_eV": -4.4, "upper_mark_eV": -0.7}, "Tl 6p": {"electrons_per_atom": 0.3, "centre_eV": -3.02, "lower_mark_eV": -5.1, "upper_mark_eV": -0.8}, "Ga 4s": {"electrons_per_atom": 0.4, "centre_eV": -6.35, "lower_mark_eV": -7.3, "upper_mark_eV": -4.3}, "Ga 4p": {"electrons_per_atom": 0.6, "centre_eV": -4.42, "lower_mark_eV": -5.5, "upper_mark_eV": -2.1}, "Ge 4s": {"electrons_per_atom": 1.7, "centre_eV": -3.67, "lower_mark_eV": -7.7, "upper_mark_eV": 0.0}, "Ge 4p": {"electrons_per_atom": 0.9, "centre_eV": -3.37, "lower_mark_eV": -5.4, "upper_mark_eV": -0.1}, "F 2p": {"electrons_per_atom": 5.6, "centre_eV": -3.36, "lower_mark_eV": -5.8, "upper_mark_eV": -1.8}}, "shares_within_0.3_eV_of_the_valence_band_top_percent": {"F 2p": 43, "Ge 4s": 38, "Ge 4p": 11, "Tl 6s": 4, "Tl 6p": 1, "Ga 4p": 1, "the rest": 2}, "shares_within_0.3_eV_of_the_conduction_band_bottom_percent": {"Ge 4p": 49, "Tl 6p": 32, "F 2p": 9, "Ga 4p": 1, "Ga 4s": 1, "Tl 6s": 1, "Ge 4s": 1, "the rest": 7}, "shares_of_the_highest_filled_state_percent": {"F 2p": 46, "Ge 4s": 40, "Ge 4p": 11, "Ga 4p": 1, "the rest": 1}, "shares_of_the_lowest_empty_state_percent": {"Ge 4p": 55, "Tl 6p": 26, "F 2p": 10, "Ga 4p": 2, "the rest": 8}}, "structure": {"cell": {"a": 5.078, "b": 11.635, "c": 5.416, "beta": 94.38}, "sites": [["Tl", "2a", 0, 0, 0], ["Ga", "2b", 0, 0.6572, 0.5], ["Ge", "2b", 0, 0.3133, 0.5], ["F", "4c", 0.0944, 0.5498, 0.279], ["F", "4c", 0.1406, 0.7759, 0.3012], ["F", "4c", 0.1516, 0.1884, 0.3159]], "relaxed_in": "r²SCAN", "starting_structure": "a calculated one from the Alexandria database"}, "ground_state": {"method": "r²SCAN", "program": "our DFT code", "energy_above_hull_meV_per_atom": 115, "magnetic_order": "none"}, "run_times": {"this_property": ["Our DFT code, r²SCAN single point with density of states (9 atoms, 180 k-points, 1,440-point k-mesh for the density of states): 15 s on 16 vCPUs (AMD EPYC)."]}}